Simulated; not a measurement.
{"formula": "ScCo2Al", "space_group": "Fm-3m", "property": "magnetic ground state among collinear orders", "method": {"name": "r²SCAN", "program": "dft", "known_error": "On metals of V to Ni other than oxides and halides in our tests, it told rightly whether a magnet has a net moment or is an antiferromagnet in 82 of 96, made strong magnets' net moments 14% too large on average, and gave moments to 13 of 22 that have no magnetic order. Its competing phases and elements may have used any of our builds. Put on one zero, their energies agreed within 0.13 meV per atom in nine of ten, but about one magnetic run in fifty ended in another state."}, "notes": ["The moments are spins alone, and a site's is that within a sphere whose radius is about 0.4 of its atom's shortest bond.", "r²SCAN puts the magnetic metals Cr, Fe and Co too low in energy beside many of their compounds, so one that has been made can seem unstable, most of all where that element is among its competing phases.", "Plain r²SCAN's moments in the antiferromagnetic metals that we tested were about right where the measured ones are large, but 1 to 2 μB too high where those are about 2 μB or less. Plain r²SCAN also gives moments, small or large, to many metals that have no magnetic order."], "caution": "Some of these results are doubtful; see the notes after them.", "values": {"magnetic_order": "antiferromagnetic", "kind_of_order_is_decided_in_this_method": false, "net_moment_μB_per_formula_unit": 0.0, "site_moments_μB": {"Co": [0.65, -0.65]}, "list_of_orders": [{"order": "the ground state's order (spins opposed in 1/3 of the Co–Co pairs at 2.96 Å)", "energy_meV_per_magnetic_atom": -1.3}, {"order": "weak moments (0.1 μB on Co)", "energy_meV_per_magnetic_atom": 0}]}, "structure": {"cell": {"a": 5.948}, "sites": [["Sc", "4a", 0, 0, 0], ["Co", "8c", 0.25, 0.25, 0.25], ["Al", "4b", 0.5, 0.5, 0.5]], "relaxed_in": "r²SCAN", "starting_structure": "a calculated one from the Open Quantum Materials Database"}, "ground_state": {"method": "r²SCAN", "program": "dft", "energy_above_hull_meV_per_atom": 4}, "notes_on_the_results": {"notes": ["By their coarse meshes of k-points, the list's energies can be several meV off.", "The magnetic order is undecided, since the lowest states are too close to rank with confidence. The values are for one of them. Spins are opposed in 1/3 of the Co–Co pairs at 2.97 Å and in 2/3 at 4.21 Å. The spins form alternating (100) layers, 3.0 Å apart.", "This is the lowest state found from eight collinear starts. The list's distances and energies, per Co, are from rougher runs with fewer k-points, on the structure relaxed from parallel spins. With the two compared states relaxed and with the full k-points, this state lies 1.2 meV per Co below the state without moments.", "In its magnetic order, a distortion strains the crystal by up to 0.6%, which is averaged out in the structure that is given."]}}